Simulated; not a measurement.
{"property": "migration barrier, by several methods", "host": "Al2O3", "host_structure": "θ-phase", "defect": "interstitial Ni", "charge": 2, "unpaired_electrons": 2, "definition": "The highest point of the lowest path that was found on which the guest can travel without end in at least one direction, counted from the defect's lowest form (a form is a relaxed local minimum), at a fixed charge and spin. As for diffusion in equilibrium, the path needn't pass through that form, though a guest that starts there has to get out of it first. The guest may take a host atom's site while that atom stays beside it (within 3.3 Å for the lowest form, unless the path has a lower one, and about 4.7 Å on the way, or 0.3 Å more in the larger cell). It leaves out the energy to form the defect, and any trapping at others. That path is r²SCAN's, for travel along [0 1 0]. A rough first look in r²SCAN tried the charges +2, +1 and 0. This one was taken as the lowest of those over part of the gap. It needn't be the stable one at a given Fermi level.", "in_every_method": "The structures are r²SCAN's, in fixed supercells on the host's r²SCAN lattice, and the other methods' values are at those. A method shares the doubts of those that it builds on. There is no zero-point, thermal or spin–orbit term, and the two functionals have no added dispersion term. The number of unpaired electrons is held. A charged cell has a uniform background, and no correction, which would nearly cancel in a barrier.", "check_against_measurements": "The only measured barriers of interstitials in oxides were of H, Li and He in TiO₂, SnO₂ and In₂O₃. The methods agreed far better with each other than with those. The search can miss a lower form or path, which no later method would mend, and a measured barrier can include trapping or be along a harder direction.", "methods": [{"method": "r²SCAN", "program": "dft", "how": "Plane-wave PAW DFT, on the host's r²SCAN lattice, with the supercell fixed and all atoms free. Forms were relaxed from many starts and joined by climbing-image elastic bands, in r²SCAN at 420 eV, in 100 sites with one mean-value k-point. The search then went on from its low forms and hops in 240 sites with the Γ point. In all it took 188 relaxations and 155 bands in r²SCAN. r²SCAN's barrier is from single points on the deciding structures, at 520 eV with one mean-value k-point. Those runs were made earlier, and aren't among the times below.", "known_error": "It missed 5 measured barriers in oxides by 0.42 eV on average (at worst 1.16 too low).", "barrier_eV": 0.58}, {"method": "HSE06", "program": "dft", "how": "r²SCAN's value, plus the change from r²SCAN to HSE06 in self-consistent single points, in 100 sites at 520 eV with one mean-value k-point.", "known_error": "It missed 5 measured barriers in oxides by 0.44 eV on average (at worst 1.17 too low).", "barrier_eV": 0.53}, {"method": "RPA+ on r²SCAN's orbitals", "program": "dft", "how": "r²SCAN's value, plus the change from r²SCAN to exact exchange with random-phase correlation and a local short-range correction, evaluated once on r²SCAN's orbitals. That is for the whole cell of 100 sites at 500 eV, without the cores' correlation, at the one k-point (½, ½, 0).", "known_error": "It missed 5 measured barriers in oxides by 0.47 eV on average (at worst 1.16 too low). Another k-point moved its change by up to 0.24 eV in a test with a small gap, and by 0.03 or less in four others.", "barrier_eV": 0.61, "each_run_with_its_scf": ["14.7 minutes on 32 vCPUs, with 23 GiB", "15.1 minutes on 32 vCPUs, with 23 GiB"]}, {"method": "RPA+ on HSE06's orbitals", "program": "dft", "how": "HSE06's value, plus the change from HSE06 to exact exchange with random-phase correlation and a local short-range correction, evaluated once on HSE06's orbitals. That is for the whole cell of 100 sites at 500 eV, without the cores' correlation, at the one k-point (½, ½, 0).", "known_error": "It missed 5 measured barriers in oxides by 0.47 eV on average (at worst 1.16 too low). Other k-points moved its change by up to 0.05 eV in five hops in Si and Ge.", "barrier_eV": 0.59, "each_run_with_its_scf": ["23.2 minutes on 32 vCPUs, with 37 GiB", "19.0 minutes on 32 vCPUs, with 37 GiB"]}, {"method": "CCSD(T) embedded in RPA+", "program": "dft", "how": "The value in RPA+ on HSE06's orbitals, plus the change when coupled cluster with singles, doubles and perturbative triples replaces it for a region around the defect, in the same cell and at the same k-point. It keeps about 8 to 11 virtual natural orbitals for each occupied one, with an MP2 correction for more. The rest of the crystal stays in RPA+.", "known_error": "It missed 5 measured barriers in oxides by 0.46 eV on average (at worst 1.13 too low). A larger region or more virtual orbitals moved it by up to 0.03 eV in five simple closed-shell hops.", "why_null": "It wasn't run, since a region of whole shells, with all the nearest neighbours of the atoms that change, would have over about 33 occupied orbitals, the limit that was set for these machines' memory.", "barrier_eV": null}], "structures": {"about": "r²SCAN's places in the smaller cell, in Å, of the atoms near the change, at the minimum and then at the saddle, where like atoms are paired by nearness. The saddle needn't lie beside the minimum, so the arrows needn't show a single hop, and an atom's periodic image may be nearer to the guest than the place that is shown.", "unit_cell_ang": [[11.807, 0.0, 0.0], [0.0, 2.909, 0.0], [-1.365, 0.0, 5.451]], "supercell_ang": [[4.539, -7.273, 5.451], [-4.539, -7.273, -5.451], [2.729, 0.0, -10.903]], "atoms": ["Ni 0.00 0.00 0.00 → 0.29 -1.26 0.18", "Al 1.30 -2.85 0.35 → 2.00 -2.98 0.11", "O 2.23 -4.31 0.64 → 2.31 -4.52 0.73", "O 0.93 -2.84 -1.38 → 1.03 -2.82 -1.33", "O 2.29 -1.41 0.58 → 2.29 -1.33 0.64", "O -0.01 -2.88 1.58 → 0.00 -2.82 1.53", "O -0.21 0.00 1.80 → -0.13 -0.03 1.64", "O 1.04 0.00 -1.52 → 0.97 -0.05 -1.37", "O -1.47 -1.37 -0.16 → -1.57 -1.43 -0.21", "O -1.47 1.37 -0.16 → -1.55 1.45 -0.17", "O 4.43 -2.90 -0.15 → 4.09 -2.92 -0.15", "Al -2.06 0.00 1.21 → -1.91 0.06 1.03", "Al 2.49 0.00 -0.47 → 2.39 0.16 -0.35", "Al 4.07 -4.36 0.95 → 4.12 -4.47 1.02", "O 2.29 1.41 0.58 → 2.35 1.53 0.68", "Al 4.11 -1.52 1.06 → 4.13 -1.45 1.11", "Al -0.19 -1.45 2.99 → -0.18 -1.44 2.94", "O 3.04 -4.30 -2.16 → 3.06 -4.34 -2.14", "Al -1.84 -2.92 0.99 → -1.85 -2.93 0.99", "Al 4.03 -2.88 -1.86 → 4.04 -2.91 -1.94", "O 3.93 -2.93 2.34 → 3.92 -2.92 2.34", "Al 1.33 -5.79 0.34 → 1.28 -5.86 0.35", "O 3.14 -1.33 -2.06 → 3.13 -1.38 -2.12", "Al 1.24 -1.49 -2.63 → 1.26 -1.45 -2.62", "Al 1.22 -4.33 -2.47 → 1.24 -4.35 -2.50", "Al -1.92 -1.46 -1.90 → -1.96 -1.45 -1.95", "Al -1.92 1.46 -1.90 → -1.93 1.46 -1.87", "Al 1.30 2.85 0.35 → 1.27 2.86 0.36", "O -2.09 -1.51 2.35 → -2.06 -1.48 2.30", "O -1.50 -4.33 -0.20 → -1.53 -4.34 -0.19", "O 1.67 -1.47 3.25 → 1.68 -1.45 3.25", "Al 1.24 1.49 -2.63 → 1.19 1.45 -2.55", "O -0.01 2.88 1.58 → -0.02 2.90 1.59", "O 0.93 2.84 -1.38 → 0.93 2.85 -1.37"]}, "run_times": ["r²SCAN single point, in the DFT code, 2 runs (101 atoms): 12 to 13 s each on 16 vCPUs (AMD EPYC).", "HSE06 single point, in the DFT code, 2 runs (101 atoms): 78 to 89 s each on 16 vCPUs (AMD EPYC).", "RPA+ single point on r²SCAN's orbitals, in the DFT code, 2 runs (101 atoms): 884 to 910 s each on 32 vCPUs (AMD EPYC).", "RPA+ single point on HSE06's orbitals, in the DFT code, 2 runs (101 atoms): 1,139 to 1,394 s each on 32 vCPUs (AMD EPYC)."]}